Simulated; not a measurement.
{"formula": "K2CrI4", "space_group": "I4/mmm", "property": "electric field gradients and quadrupole couplings", "method": {"name": "r²SCAN+U+rVV10 (U = 1 eV on Cr)", "program": "dft", "known_error": "In our tests on 74 crystals, none a known magnet or with a U, 83 quadrupole couplings lay typically 10% from the measured ones, but small ones can be far off, and in four salts with nearly degenerate d orbitals Fe's Mössbauer splittings were mostly 1.6 to 3 times too large."}, "notes": ["The gradients are for atoms at rest. Vzz is the tensor's principal value of largest size. A coupling is the size of eQVzz/h, for the isotope's tabulated quadrupole moment Q (Stone, IAEA, INDC(NDS)-0833, 2021). A site's number counts its element's sites in the structure's order.", "Spin–orbit coupling is left out, which can move the gradients at and beside I. In our tests it moved some heavy elements' by next to nothing, and Bi's in Bi₂Se₃ by over half.", "The gradients are those of the magnetic state, whose order, uneven filling of the orbitals or slight distortion can give a site a gradient or an asymmetry that the structure's symmetry forbids. Where it makes a site's atoms differ, the largest is given. An NQR line leaves out the hyperfine field of that order, which would split it.", "The remaining notes are on the crystal's structure and ground state.", "r²SCAN+U+rVV10 can choose the wrong magnetic order, or give one to a crystal that really has none."], "caution": "Some of these results are doubtful; see the notes after them.", "values": {"sites": {"K": {"Vzz_1e21_V_per_m2": -0.48, "asymmetry": 0.0, "isotope": "39K", "quadrupole_coupling_size_MHz": 0.704, "highest_NQR_line_MHz": 0.352}, "Cr": {"Vzz_1e21_V_per_m2": 2.22, "asymmetry": 0.0, "isotope": "53Cr", "quadrupole_coupling_size_MHz": 8.05, "highest_NQR_line_MHz": 4.02}, "I1": {"Vzz_1e21_V_per_m2": 35.5, "asymmetry": 0.24, "Vzz_axis": "at right angles to c (towards a neighbouring Cr)", "isotope": "127I", "quadrupole_coupling_size_MHz": 591, "highest_NQR_line_MHz": 175}, "I2": {"Vzz_1e21_V_per_m2": 27.3, "asymmetry": 0.0, "Vzz_axis": "along c (towards a neighbouring Cr)", "isotope": "127I", "quadrupole_coupling_size_MHz": 454, "highest_NQR_line_MHz": 136}}}, "structure": {"cell": {"a": 5.689, "c": 17.152}, "sites": [["K", "4e", 0, 0, 0.3653], ["Cr", "2a", 0, 0, 0], ["I", "4c", 0, 0.5, 0], ["I", "4e", 0, 0, 0.1642]], "relaxed_in": "r²SCAN+U+rVV10 (U = 1 eV on Cr)", "starting_structure": "a calculated one from the Alexandria database"}, "ground_state": {"method": "r²SCAN+U+rVV10", "program": "dft", "energy_above_hull_meV_per_atom": 59, "magnetic_order": "ferromagnetic", "kind_of_order_is_decided_in_this_method": false}, "notes_on_the_results": {"notes": ["By Löwdin's projections, I1's p orbital along the axis of Vzz holds 1.69 electrons, and the two across it 1.93 each on average; I2's p orbital along the axis of Vzz holds 1.73 electrons, and the two across it 1.94 each on average. These counts move charge from anions to cations, so they compare only between sites with like neighbours, and to about 0.03 electron. In our tests such counts followed large changes of a gradient, but not always those of about 10%.", "At K and Cr, a coarser mesh of k-points may change the gradient by up to a quarter, or by 0.04 × 10²¹ V/m² where it is small.", "The remaining notes are on the crystal's structure and ground state.", "The magnetic order is undecided, since the lowest states are too close to rank with confidence.", "The Cr ions lie on a symmetry axis and, by a rough count from the net moment, may have their d level partly filled, and no run started from a Jahn–Teller distortion that alternates from ion to ion. So r²SCAN+U+rVV10 could have missed a gap that needs such a distortion, or an order of the orbitals or charges.", "The electrons with a U may settle in several states, and this is the lowest that a search found in this cell.", "The crystal comes out as a metal with its U, which suits insulators: a U favours moments, and an order of charges or orbitals that would open a gap can be missed."]}, "run_times": {"this_property": ["r²SCAN+U+rVV10 single point with electric field gradients, 2 runs (7 atoms, spin-polarised): 34 s (800 k-points) and 2.3 min (1,600 k-points) on 16 vCPUs (Intel Xeon).", "r²SCAN+U+rVV10 single point (7 atoms, 288 k-points, spin-polarised): 26 s on 16 vCPUs (Intel Xeon).", "Together these used 53 vCPU-minutes."]}}